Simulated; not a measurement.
{"formula": "BaNi2Sn2", "space_group": "P4/nmm", "property": "orbital make-up of the electronic states", "method": {"name": "r²SCAN, with Löwdin's projections of the states", "program": "our DFT code", "known_error": "In our tests on 61 crystals, our DFT code and VASP agreed within 0.05 eV on a centre and 1 point on a share nine times in ten, but another choice of orbitals often changes a share by 10 to 60% of itself, and typically moves a centre by 0.1 eV, or by 0.3 for an early metal's d and 0.7 for a metal's p."}, "notes": ["Our DFT code projects the states on free atoms' orbitals, made orthogonal by Löwdin's method, and our own script averages over energy, so counts and shares are approximate.", "A shell's centre is the mean energy of the middle 80% of its filled states, over all its element's atoms, and its marks are the means around their 10% and 90% points. Its count includes its share of the bonds, so a formally empty shell has one too.", "Energies are from the Fermi level, and states are counted down to −12 eV, or −17 for Ba 5p, Sn 5s and Sn 5p. A shell may have gaps between its marks, so its centre is a mean and needn't be a level. Weight in a distant band can pull a mark far out, and the centre too.", "Densities of states are of both spins, and are converged to about 5%, except beside narrow peaks and in dips. Those at the Fermi level are averaged over about 0.1 eV, so beside a steep edge they take in its tail.", "The rest of the states lies in shells that aren't named, such as most elements' outer s, or in no orbital, as between the atoms. Most metals' empty p shells aren't projected on, so their neighbours' counts and shares take in part of that weight.", "The empty d shell of Ba is projected on for the shares, and not for the counts.", "The d shell of Ba is wide enough to take in part of the neighbours' states, so its weight at the Fermi level can be too high.", "These states are calculated without spin–orbit coupling, which would split Ba 5p and Sn 5p."], "caution": "The crystal's structure or ground state is in some doubt; see the notes after the results.", "structure": {"origin_choice": 2, "cell": {"a": 4.591, "c": 10.522}, "sites": [["Ba", "2c", 0.25, 0.25, 0.2441], ["Ni", "2a", 0.75, 0.25, 0], ["Ni", "2c", 0.25, 0.25, 0.6249], ["Sn", "2b", 0.75, 0.25, 0.5], ["Sn", "2c", 0.25, 0.25, 0.8869]], "relaxed_in": "r²SCAN", "starting_structure": "a calculated one from the Open Quantum Materials Database"}, "values": {"filled_shells": {"Ba 5p": {"electrons_per_atom": 6.0, "centre_eV": -13.23, "lower_mark_eV": -13.4, "upper_mark_eV": -12.1}, "Ni 3d": {"electrons_per_atom": 9.0, "centre_eV": -1.54, "lower_mark_eV": -2.5, "upper_mark_eV": -0.7}, "Sn 5s": {"electrons_per_atom": 1.6, "centre_eV": -7.39, "lower_mark_eV": -9.1, "upper_mark_eV": -3.4}, "Sn 5p": {"electrons_per_atom": 3.2, "centre_eV": -2.57, "lower_mark_eV": -6.0, "upper_mark_eV": -0.5}}, "states_at_the_fermi_level_per_eV_per_atom": 0.67, "mean_states_per_eV_per_atom_in_ranges_from_the_fermi_level": {"−1.5 to 0 eV": 1.75, "−0.3 to 0 eV": 0.72, "0 to 0.3 eV": 0.61, "0 to 1.5 eV": 0.47}, "shares_at_the_fermi_level_percent": {"Ni 3d": 39, "Sn 5p": 35, "Ba 5d": 17, "Sn 5s": 2, "the rest": 7}, "states_at_the_fermi_level_per_eV_per_atom_of_its_element": {"Ba 5d": 0.56, "Ni 3d": 0.66, "Sn 5s": 0.04, "Sn 5p": 0.59}}, "ground_state": {"method": "r²SCAN", "program": "our DFT code", "energy_above_hull_meV_per_atom": 86, "magnetic_order": "none"}, "notes_on_the_results": {"notes": ["Within 1.5 eV of the Fermi level the density of states, per eV and atom and averaged over about 0.1 eV, is highest (6.05) at −1.40 eV. It stays above half of that from −1.53 to −1.27 eV, which reaches beyond those 1.5 eV. Within 1.5 eV of the Fermi level it is lowest (0.25) at the upper end of that range.", "The remaining notes are on the crystal's structure and ground state.", "Another structure of this formula, one built by analogy with a form of BaNi₂Si₂, in space group Cmcm, lies 50 meV per atom below the crystal."]}, "run_times": {"this_property": ["Our DFT code, r²SCAN single point with density of states, 2 runs (10 atoms, 256 k-points, 1,372-point k-mesh for the density of states): 12 to 22 s each on 16 vCPUs.", "Of these, the runs added for the analysis of the shells (methods run: r²SCAN) used 3.2 vCPU-minutes.", "Of these, the runs added for the analysis of the Fermi level (methods run: r²SCAN) used 5.9 vCPU-minutes.", "A calculation may also rest on runs that weren't added for it."]}}